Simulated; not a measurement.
{"formula": "ScHf2Pt9", "space_group": "P4/mmm", "property": "orbital make-up of the electronic states", "method": {"name": "r²SCAN, with Löwdin's projections of the states", "program": "our DFT code", "known_error": "In our tests on 61 crystals, our DFT code and VASP agreed within 0.05 eV on a centre and 1 point on a share nine times in ten, but another choice of orbitals often changes a share by 10 to 60% of itself, and typically moves a centre by 0.1 eV, or by 0.3 for an early metal's d and 0.7 for a metal's p."}, "notes": ["Our DFT code projects the states on free atoms' orbitals, made orthogonal by Löwdin's method, and our own script averages over energy, so counts and shares are approximate.", "A shell's centre is the mean energy of the middle 80% of its filled states, over all its element's atoms, and its marks are the means around their 10% and 90% points. Its count includes its share of the bonds, so a formally empty shell has one too.", "Energies are from the Fermi level, and states are counted down to −12 eV, or −17 for Sc 3d and Hf 5d. A shell may have gaps between its marks, so its centre is a mean and needn't be a level. Weight in a distant band can pull a mark far out, and the centre too.", "Densities of states are of both spins, and are converged to about 5%, except beside narrow peaks and in dips. Those at the Fermi level are averaged over about 0.1 eV, so beside a steep edge they take in its tail.", "The rest of the states lies in shells that aren't named, such as most elements' outer s, or in no orbital, as between the atoms. Most metals' empty p shells aren't projected on, so their neighbours' counts and shares take in part of that weight.", "The d shell of Sc is wide enough to take in part of the neighbours' states, so its weight in the filled states and at the Fermi level can be too high.", "These states are calculated without spin–orbit coupling, which would split Hf 5d and Pt 5d."], "values": {"filled_shells": {"Sc 3d": {"electrons_per_atom": 1.8, "centre_eV": -3.23, "lower_mark_eV": -6.0, "upper_mark_eV": -0.9}, "Hf 5d": {"electrons_per_atom": 2.9, "centre_eV": -3.95, "lower_mark_eV": -6.5, "upper_mark_eV": -1.1}, "Pt 5d": {"electrons_per_atom": 9.0, "centre_eV": -3.61, "lower_mark_eV": -5.9, "upper_mark_eV": -1.3}}, "states_at_the_fermi_level_per_eV_per_atom": 0.32, "mean_states_per_eV_per_atom_in_ranges_from_the_fermi_level": {"−1.5 to 0 eV": 0.7, "−0.3 to 0 eV": 0.5, "0 to 0.3 eV": 0.2, "0 to 1.5 eV": 0.17}, "shares_at_the_fermi_level_percent": {"Pt 5d": 89, "Hf 5d": 3, "Sc 3d": 1, "the rest": 6}, "states_at_the_fermi_level_per_eV_per_atom_of_its_element": {"Sc 3d": 0.043, "Hf 5d": 0.058, "Pt 5d": 0.38}}, "structure": {"cell": {"a": 3.999, "c": 11.978}, "sites": [["Sc", "1a", 0, 0, 0], ["Hf", "2g", 0, 0, 0.3306], ["Pt", "1c", 0.5, 0.5, 0], ["Pt", "2e", 0, 0.5, 0.5], ["Pt", "2h", 0.5, 0.5, 0.3339], ["Pt", "4i", 0, 0.5, 0.1673]], "relaxed_in": "r²SCAN", "starting_structure": "a calculated one from the Alexandria database"}, "ground_state": {"method": "r²SCAN", "program": "our DFT code", "energy_above_hull_meV_per_atom": 0, "magnetic_order": "none"}, "notes_on_the_results": {"notes": ["Within 1.5 eV of the Fermi level the density of states, per eV and atom and averaged over about 0.1 eV, is highest (1.21) at the upper end of that range. Within 1.5 eV of the Fermi level it is lowest (0.032) at +0.55 eV."]}, "run_times": {"this_property": ["Our DFT code, r²SCAN single point with density of states (12 atoms, 243 k-points, 1,734-point k-mesh for the density of states): 75 s on 16 vCPUs (Intel Xeon)."]}}